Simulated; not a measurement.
{"formula": "Ti6Ge5", "space_group": "Ibam", "property": "optical response and colour of a metal", "method": {"name": "r²SCAN", "program": "dft", "known_error": "In our tests on 21 metals, its reflectance near 633 nm missed the measured one by 4 percentage points in the median, but by 19 to 28 in copper, TiN and AuAl₂, and in an earlier test by 38 in VN."}, "notes": ["The spectrum is that of independent particles, without local fields or spin–orbit coupling. The free electrons' damping isn't calculated, but taken as 0.1 eV. The transitions between bands are smeared by 0.1 eV, and their lifetimes, which would smooth peaks and dips, are left out.", "A reflectance is a flat surface's at normal incidence, and the colour is that of its mirror reflection in daylight. They and ε are means over polarisations. The film is free-standing and has that mean ε, and the sunlight is AM1.5G. The sphere is far smaller than the wavelength, and a value for a range is a mean over photon energy.", "The lowest plasmon is taken as the first energy at which ε₁ rises through zero with an ε₂ under 2, or under 5 if that zero is sharp. The strongest peak of energy loss can lie far higher. Over 8 eV ε₁ often grazes zero, so the plasmon can be many eV wide, and another zero could have counted. Its energy hasn't been tested against measurement."], "values": {"unscreened_plasma_energy_of_free_electrons_eV": 2.04, "least_unscreened_plasma_energy_over_polarisations_eV": 1.24, "polarisation_of_plasmon_and_onset": "along c", "lowest_plasmon_eV": 19.0, "interband_onset_eV": null, "reflectance_percent": {"450 nm": 47, "550 nm": 50, "633 nm": 52, "650 nm": 52}, "permittivity_at_633_nm": {"ε1": 4.2, "ε2": 22}, "interband_ε2": {"0.5 eV": 48, "0.75 eV": 33, "1 eV": 29, "1.25 eV": 29, "1.5 eV": 28, "2 eV": 22, "3 eV": 14, "5 eV": 14}, "colour_CIELAB": {"L*": 76, "a*": 0, "b*": 4, "C*": 4}, "sunlight_absorbed_by_an_opaque_piece_percent": 47, "daylight_through_a_10_nm_film_percent": 23, "width_of_hyperbolic_range_eV": 0.0, "absorption_of_a_small_sphere_in_water_um2_per_um3": {"400 to 700 nm": 14, "700 to 1350 nm": 4.5}, "mean_interband_ε2_from_800_to_2500_nm": 32}, "structure": {"cell": {"a": 7.932, "b": 16.881, "c": 5.21}, "sites": [["Ti", "8g", 0, 0.3087, 0.25], ["Ti", "8j", 0.1132, 0.142, 0], ["Ti", "8j", 0.242, 0.4372, 0], ["Ge", "4a", 0, 0, 0.25], ["Ge", "8j", 0.0974, 0.5678, 0], ["Ge", "8j", 0.2005, 0.7892, 0]], "relaxed_in": "r²SCAN", "starting_structure": "a measured one from the Crystallography Open Database"}, "ground_state": {"method": "r²SCAN", "program": "dft", "energy_above_hull_meV_per_atom": 15, "magnetic_order": "none"}, "notes_on_the_results": {"notes": ["The free electrons' plasma energy is 2.04 eV (1.8 along a, 1.2 along b and 2.8 along c). The plasmon is given for light polarised along c, where the crystal conducts best. That polarisation's ε₁ first rises through zero at 0.82 eV, but with an ε₂ of 29 that is too damped to count as a plasmon. The lowest zero that is sharp, or has little loss, is the plasmon at 19.00 eV.", "Up to 8 eV, the mean ε₂ of the transitions between bands has a local peak of 15 at 5.2 eV. For light polarised along c, the ε₂ of the transitions between bands is already over 1 at 0.3 eV, the lowest energy that is looked at, so no onset is given. A clear window, in which it stays under 1 just above the plasmon, is looked for only where the plasmon lies under 5 eV.", "At 633 nm, depending on the polarisation, it reflects 51% along a, 50% along b and 56% along c, a contrast of 5 points by the unrounded values.", "The absorption of a small sphere of it in water has no strong, clear peak between 0.5 and 5 eV, but rises to 33 μm² per μm³ by 5 eV. The sphere's plasmon needs ε₁ near −3.5 and a small ε₂.", "From 2.24 eV to 3.22 eV, ε₁ is negative for one polarisation and positive for another, and that is the widest of several such stretches. But to count as hyperbolic it has to be larger in size than ε₂ in both, and no such range is 0.05 eV wide. Within that stretch it comes nearest at 2.56 eV, where ε is 4.4 + 14i along a, 4.1 + 15i along b and −2.3 + 18i along c."]}, "run_times": {"this_property": ["r²SCAN single point with independent-particle optics (22 atoms, 200 k-points, 165 empty bands): 50 min on 16 vCPUs (AMD EPYC)."]}}